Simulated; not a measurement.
{"formula": "ZnGa2Te3S", "space_group": "P1", "property": "Bader charges", "method": {"name": "r²SCAN+rVV10, with Bader's analysis of the density", "program": "our DFT code", "known_error": "In our tests on over 100 crystals, our DFT code's and VASP's mean charges of an element differed by 0.01 e in the median, and by about 0.3 e at most, in perchlorates, where our DFT code's match a calculation with all the electrons."}, "notes": ["A Bader charge is not an oxidation state: in a salt it's usually smaller, and in an alloy it also counts how the atoms share the space.", "Our own script averages the atoms' charges, and gives any maximum of the density on a bond between two like atoms of a non-metal or metalloid to those atoms.", "The values leave out spin–orbit coupling.", "The remaining notes are on the crystal's structure and ground state.", "The gap in r²SCAN+rVV10 is typically 20 to 30% too narrow, by our tests.", "With spin–orbit coupling a gap in r²SCAN+rVV10 is usually too narrow, so it needn't be nearer the real one than the gap without."], "structure": {"cell": {"a": 5.817, "b": 5.843, "c": 6.986, "alpha": 114.53, "beta": 113.03, "gamma": 91.38}, "sites": [["Zn", "1a", 0, 0, 0], ["Ga", "1a", 0.5345, 0.5364, 0.0028], ["Ga", "1a", 0.7601, 0.3014, 0.5267], ["Te", "1a", 0.147, 0.1331, 0.7376], ["Te", "1a", 0.3871, 0.8898, 0.2806], ["Te", "1a", 0.9236, 0.4291, 0.2779], ["S", "1a", 0.6452, 0.6459, 0.7617]], "relaxed_in": "r²SCAN+rVV10", "starting_structure": "a calculated one from the Open Quantum Materials Database"}, "values": {"mean_charges_e": {"Zn": 0.67, "Ga": 0.84, "Te": -0.48, "S": -0.9}, "mean_basin_volumes_Å3": {"Zn": 16.1, "Ga": 16.6, "Te": 38.5, "S": 29.2}}, "ground_state": {"method": "r²SCAN+rVV10", "program": "our DFT code", "energy_above_hull_meV_per_atom": 29, "magnetic_order": "none"}, "run_times": {"this_property": ["Our DFT code, r²SCAN+rVV10 single point with Bader charges (7 atoms, 240 k-points): 19 s on 16 vCPUs (AMD EPYC)."]}}